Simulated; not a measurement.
{"title": "The residual resistivity of Cu (fcc) with Cl on sites of Cu, 12.0 for each 100 of all its sites", "composition, at.%": {"Cu": 88.0, "Cl": 12.0}, "the perfect crystal": "Cu (fcc), Fm-3m (225)", "series": ["The residual resistivity of Cu (fcc) with Cl on sites of Cu", "The residual resistivity of Cu (fcc) with defects, about 12 for each 100 of all the crystal's sites", "The residual resistivity of metals with Cl on sites of the host, about 12 for each 100 of all the crystal's sites"], "method": "The Kubo–Greenwood formula, summed by our own script on the levels and velocities of plane-wave PAW DFT in VASP 6.6.1, in r²SCAN, PBEsol and LDA, all on structures that PBEsol relaxed at 400 eV on 2×2×2 k-points. Each method has one self-consistent run on each cell, on 8 other inequivalent k-points, at 400 eV, with a Gaussian smearing of 0.1 eV and the PBE PAW datasets Cl and Cu. The runs have no spin, and no moments were tried. A periodic cell conducts perfectly by itself, so each one's conductivity, as a mean over directions, was summed with an added scattering rate η of 0.1 to 0.5 eV (a Lorentzian's half width), and fitted to 1/(ρ + aη) + cη. The result is the cells' mean ρ, and the extrapolation is our own. The atoms are at rest, so it leaves out phonons, as well as grain boundaries, surfaces, spin–orbit coupling and localisation beyond the cell.", "structures found by": "Three supercells of different shapes each had 208 Cu sites. In each, 25 random Cu atoms were replaced by Cl. Each cell was shaken and relaxed on the learned potential PET-MAD, and PBEsol then relaxed its atoms and its cell. The disorder is frozen in, and wasn't annealed. We didn't calculate whether the crystal would hold so much, or would hold it in this form, so a real film may instead have other defects, clusters or a second phase.", "our tests": "We compared about 680 of our results with about 3 defects for each 100 sites, in PBEsol, with the dilute limit by another method and program, which they needn't match exactly. In hosts with ample carriers, about 530 defects with no spin gave a median of 0.99 times that limit, with four fifths between 0.78 and 1.22 times, and all between 0.3 and 2.5. Another 70 weak scatterers, whose limit is under 5 µΩ·cm, gave 0.8 to 2.3 times, and 34 that were run with spin 0.2 to 1.9. In semimetals and other hosts with few carriers, 46 gave 0.1 to 3.3 times. That leaves out the cases that we call unresolved and ten whose guests lay in another place, and no larger amount was compared. The functionals share these errors, so their spread is no bound on them.", "lab check": "This method narrowly passed its lab check on crystals. r²SCAN (or PBEsol, for three with moments) was off by a factor of 1.32 on average, where our limit for passing is 1.35, against the measured residual resistivities of 21 crystals with 2 to 26% of vacancies or solutes. It gave 0.6 to 1.3 times the measured value, but 3.5 times for one nitride whose perfect crystal is unstable. It put in the right order all ten pairs that differ only in amount, and whose measured values differ by over 20%. None had interstitials or exchanged atoms, and none was of NiAl, TiN, Ru, Mo, Rh or Ir.", "doubts": ["Some of these results are doubtful; see the notes after them."], "results": {"r²SCAN": {"the residual resistivity, in µΩ·cm": 111, "the same from each cell alone, µΩ·cm": [108, 107, 118], "the same from η of 0.2 to 0.6 eV, µΩ·cm": 112, "states at the Fermi level, per eV and atom": 0.25, "the perfect crystal's states there": 0.29}, "PBEsol": {"the residual resistivity, in µΩ·cm": 107, "the same from each cell alone, µΩ·cm": [105, 104, 112], "the same from η of 0.2 to 0.6 eV, µΩ·cm": 108, "states at the Fermi level, per eV and atom": 0.27, "the perfect crystal's states there": 0.31}, "LDA": {"the residual resistivity, in µΩ·cm": 106, "the same from each cell alone, µΩ·cm": [105, 104, 111], "the same from η of 0.2 to 0.6 eV, µΩ·cm": 108, "states at the Fermi level, per eV and atom": 0.26, "the perfect crystal's states there": 0.31}}, "the methods' range, as % of their mean": 5, "the resistivity over the number of defects for each 100 of all the sites, µΩ·cm": {"r²SCAN": 9.2, "PBEsol": 8.9, "LDA": 8.8}, "each element's rough share of the states at the Fermi level within the atoms' spheres, in r²SCAN, %": {"Cu": 94, "Cl": 6}, "the relaxed cells, in PBEsol": {"density, g/cm³": 7.72, "the perfect crystal's density, g/cm³": 9.37, "swelling over the perfect crystal with as many sites, % by volume (unsure by 0.5 points or more)": 14.8, "the largest principal strain of any cell against the perfect crystal, at equal volumes, % (unsure by up to 2 points)": 13.4, "rms move of the atoms from their sites, Å": 1.09, "shortest and typical distance from an atom of the first element to the nearest of the second, Å": {"Cl–Cl": [2.93, 3.11], "Cl–Cu": [2.21, 2.29], "Cu–Cu": [2.29, 2.43]}}, "the first cell": {"vectors, Å": [[4.713, -9.514, 10.232], [3.665, -6.644, -10.9], [13.23, 4.714, 0.312]], "atoms, Å": [["Cl", 12.05, -4.46, -9.83], ["Cl", 17.39, -10.92, -1.04], ["Cl", 16.38, -11.33, 1.96], ["Cl", 6.99, -4.31, -5.99], ["Cl", 6.59, -6.88, -7.76], ["Cl", 9.25, -4.71, -8.23], ["Cl", 5.83, -9.22, -5.96], ["Cl", 15.17, -5.65, -0.93], ["Cl", 10.78, -13.08, 1.39], ["Cl", 6.14, -6.47, -3.92], ["Cl", 6.58, -9.42, -2.93], ["Cl", 8.8, -0.63, -3.47], ["Cl", 6.14, -1.95, -4.21], ["Cl", 8.43, -4.16, -3.12], ["Cl", 18.15, -5.39, 7.13], ["Cl", 19.18, -7.8, 5.5], ["Cl", 5.77, -3.75, -1.59], ["Cl", 7.11, -0.39, -0.57], ["Cl", 10.03, 0.95, -1.18], ["Cl", 5.42, -7.12, -0.86], ["Cl", 9.42, -2.54, -0.73], ["Cl", 9.76, -9.1, 7.57], ["Cl", 12.15, -6.79, 7.95], ["Cl", 14.93, -5.74, 7.08], ["Cl", 11.65, 3.64, -0.27], ["Cu", 13.38, 2.32, 2.38], ["Cu", 17.34, -5.85, -6.51], ["Cu", 17.42, -7.49, -4.63], ["Cu", 15.58, -10.89, -2.63], ["Cu", 17.54, -9.13, -2.8], ["Cu", 19.15, -7.2, -2.91], ["Cu", 15.54, -12.23, -0.5], ["Cu", 8.46, 0.39, 2.54], ["Cu", 13.93, -4.46, -8.58], ["Cu", 15.45, -2.45, -8.93], ["Cu", 6.41, -2.89, 4.56], ["Cu", 12.01, -7.84, -6.52], ["Cu", 13.79, -6.07, -6.62], ["Cu", 15.41, -4.14, -6.77], ["Cu", 10.13, -11.12, -4.42], ["Cu", 11.96, -9.37, -4.57], ["Cu", 13.79, -7.68, -4.73], ["Cu", 15.52, -5.8, -4.83], ["Cu", 16.96, -3.69, -4.96], ["Cu", 10.22, -12.72, -2.48], ["Cu", 11.92, -10.9, -2.62], ["Cu", 13.79, -9.22, -2.8], ["Cu", 15.63, -7.49, -2.94], ["Cu", 17.2, -5.49, -3.06], ["Cu", 10.07, -14.32, -0.6], ["Cu", 11.95, -12.38, -0.61], ["Cu", 13.69, -10.63, -0.77], ["Cu", 15.57, -8.99, -0.92], ["Cu", 17.41, -7.26, -1.05], ["Cu", 17.69, -9.18, 0.69], ["Cu", 19.71, -7.87, 1.27], ["Cu", 4.73, -6.87, -9.45], ["Cu", 14.0, -11.81, 1.35], ["Cu", 8.37, -7.82, -6.63], ["Cu", 10.23, -6.11, -6.72], ["Cu", 13.62, -2.5, -7.06], ["Cu", 19.25, -9.91, 2.52], ["Cu", 8.31, -9.45, -4.67], ["Cu", 10.09, -7.64, -4.8], ["Cu", 11.96, -5.98, -4.94], ["Cu", 13.63, -4.14, -5.09], ["Cu", 14.96, -2.08, -5.02], ["Cu", 8.36, -11.09, -2.65], ["Cu", 10.08, -9.21, -2.84], ["Cu", 11.88, -7.49, -2.96], ["Cu", 13.7, -5.79, -3.15], ["Cu", 15.25, -3.77, -3.22], ["Cu", 8.33, -12.63, -0.69], ["Cu", 10.06, -10.77, -0.85], ["Cu", 11.82, -9.03, -0.98], ["Cu", 13.63, -7.38, -1.21], ["Cu", 17.71, -4.7, -0.73], ["Cu", 8.18, -14.36, 1.23], ["Cu", 11.88, -10.48, 1.03], ["Cu", 13.66, -8.71, 0.79], ["Cu", 15.85, -7.74, 1.22], ["Cu", 17.86, -6.22, 1.18], ["Cu", 13.53, -9.94, 2.84], ["Cu", 15.9, -9.65, 3.4], ["Cu", 17.8, -7.96, 2.9], ["Cu", 16.52, -1.95, -6.88], ["Cu", 4.95, -4.9, -6.94], ["Cu", 12.26, -11.95, 3.1], ["Cu", 8.38, -5.86, -5.03], ["Cu", 10.32, -4.19, -5.18], ["Cu", 11.94, -2.39, -5.27], ["Cu", 13.32, -0.34, -5.53], ["Cu", 4.26, -7.66, -2.95], ["Cu", 8.27, -7.5, -3.07], ["Cu", 10.09, -5.77, -3.17], ["Cu", 11.97, -4.12, -3.31], ["Cu", 13.09, -2.0, -3.15], ["Cu", 15.45, -1.33, -2.72], ["Cu", 6.45, -10.98, -0.88], ["Cu", 9.96, -7.34, -1.23], ["Cu", 11.78, -5.57, -1.35], ["Cu", 13.64, -3.92, -1.35], ["Cu", 15.85, -2.88, -0.79], ["Cu", 8.21, -10.67, 0.87], ["Cu", 9.94, -8.88, 0.75], ["Cu", 11.75, -7.07, 0.58], ["Cu", 13.96, -6.03, 1.05], ["Cu", 16.06, -4.51, 1.16], ["Cu", 8.28, -12.29, 2.68], ["Cu", 10.01, -10.43, 2.75], ["Cu", 11.64, -8.51, 2.55], ["Cu", 14.06, -7.54, 2.97], ["Cu", 16.11, -6.13, 3.05], ["Cu", 17.77, -4.3, 2.91], ["Cu", 16.27, -7.8, 4.84], ["Cu", 17.9, -5.95, 4.74], ["Cu", 2.68, -4.51, -6.08], ["Cu", 4.56, -3.08, -5.33], ["Cu", 11.79, -9.96, 4.58], ["Cu", 4.05, -5.89, -4.72], ["Cu", 9.58, -1.87, -5.68], ["Cu", 10.25, -2.46, -3.33], ["Cu", 11.38, -0.37, -4.05], ["Cu", 13.55, 0.47, -2.96], ["Cu", 8.21, -9.07, -1.03], ["Cu", 8.15, -5.64, -1.33], ["Cu", 11.58, -2.84, -1.19], ["Cu", 13.81, -1.53, -0.83], ["Cu", 6.28, -9.03, 0.74], ["Cu", 8.04, -7.16, 0.57], ["Cu", 9.91, -5.49, 0.36], ["Cu", 12.06, -4.36, 0.78], ["Cu", 14.09, -3.09, 1.08], ["Cu", 15.63, -1.14, 0.92], ["Cu", 6.4, -10.67, 2.61], ["Cu", 8.08, -8.76, 2.51], ["Cu", 9.79, -6.92, 2.33], ["Cu", 12.09, -5.88, 2.72], ["Cu", 14.16, -4.64, 3.06], ["Cu", 15.79, -2.77, 2.87], ["Cu", 8.15, -10.4, 4.37], ["Cu", 9.84, -8.44, 4.33], ["Cu", 12.15, -7.38, 4.64], ["Cu", 14.33, -6.22, 4.95], ["Cu", 15.98, -4.34, 4.8], ["Cu", 14.09, -8.84, 5.01], ["Cu", 16.05, -7.73, 7.29], ["Cu", 3.11, -3.8, -3.42], ["Cu", 3.94, -1.49, -3.47], ["Cu", 10.51, -7.2, 6.43], ["Cu", 3.95, -5.34, -1.43], ["Cu", 11.88, -0.31, -1.41], ["Cu", 13.04, 1.93, -0.91], ["Cu", 6.12, -5.44, 0.58], ["Cu", 8.06, -3.91, 0.55], ["Cu", 12.07, -1.71, 0.99], ["Cu", 13.48, 0.31, 0.83], ["Cu", 6.15, -7.16, 2.43], ["Cu", 7.86, -5.41, 2.38], ["Cu", 10.15, -4.34, 2.49], ["Cu", 12.21, -3.14, 2.97], ["Cu", 13.83, -1.23, 2.79], ["Cu", 6.3, -8.77, 4.33], ["Cu", 7.92, -6.94, 4.29], ["Cu", 10.2, -5.88, 4.46], ["Cu", 12.28, -4.71, 4.92], ["Cu", 13.97, -2.84, 4.78], ["Cu", 15.6, -0.89, 4.5], ["Cu", 1.8, -1.87, -2.36], ["Cu", 7.98, -8.58, 6.14], ["Cu", 15.77, -2.4, 6.4], ["Cu", 13.81, -13.9, -0.27], ["Cu", 16.0, -4.04, 8.15], ["Cu", 19.39, -8.8, -1.05], ["Cu", 15.11, 0.54, -1.01], ["Cu", 3.81, -2.44, -1.17], ["Cu", 4.93, -0.21, -0.2], ["Cu", 3.97, -3.96, 0.7], ["Cu", 6.01, -2.38, 0.3], ["Cu", 8.38, -1.44, 1.0], ["Cu", 10.5, 0.14, 0.83], ["Cu", 4.19, -5.63, 2.39], ["Cu", 5.89, -3.73, 2.27], ["Cu", 8.23, -2.99, 2.84], ["Cu", 10.24, -1.47, 2.69], ["Cu", 11.95, 0.37, 2.69], ["Cu", 4.33, -7.21, 4.31], ["Cu", 5.96, -5.34, 4.14], ["Cu", 8.26, -4.52, 4.72], ["Cu", 10.25, -3.02, 4.59], ["Cu", 12.02, -1.18, 4.54], ["Cu", 6.07, -6.95, 6.06], ["Cu", 8.33, -6.13, 6.66], ["Cu", 10.17, -4.5, 6.52], ["Cu", 12.02, -2.76, 6.38], ["Cu", 6.14, -8.52, 7.97], ["Cu", 8.38, -7.75, 8.85], ["Cu", 10.08, -5.9, 8.6], ["Cu", 1.83, -2.45, 0.35], ["Cu", 2.58, -0.37, -0.51], ["Cu", 7.26, -5.64, -9.57], ["Cu", 2.12, -4.0, 2.23], ["Cu", 3.98, -1.72, 1.61], ["Cu", 6.45, -1.33, 2.54], ["Cu", 4.04, -3.64, 3.9], ["Cu", 4.18, -5.28, 5.9], ["Cu", 7.93, -13.5, -3.04], ["Cu", 7.94, -15.22, -1.05]]}, "notes_on_the_results": {"doubts": ["In the relaxation up to 62% of a cell's atoms on sites moved by over 0.6 Å, so the lattice has partly rebuilt itself, and the name says only how it began.", "A cell changed its shape by 13%, which a film's surroundings might not allow."]}, "run_times": ["relaxations with the learned potential PET-MAD, and not DFT, 4 runs (208 atoms): 42 to 443 s each on 4 vCPUs (AMD EPYC).", "PBEsol relaxation, in VASP, 6 runs (208 atoms): 903 to 12,602 s each on 32 vCPUs (AMD EPYC, Intel Xeon).", "r²SCAN single point with optical matrix elements, in VASP, 6 runs (208 atoms): 2,275 to 7,325 s each on 32 vCPUs (AMD EPYC, Intel Xeon).", "PBEsol single point with optical matrix elements, in VASP, 6 runs (208 atoms): 2,152 to 3,974 s each on 32 vCPUs (AMD EPYC, Intel Xeon).", "LDA single point with optical matrix elements, in VASP, 6 runs (208 atoms): 2,284 to 4,916 s each on 32 vCPUs (AMD EPYC, Intel Xeon)."]}